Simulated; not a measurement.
{"formula": "C30H32N2O8", "space_group": "P-1", "property": "relaxed structure and formation energy", "method": {"name": "r²SCAN+rVV10", "program": "dft", "known_error": "On molecular and organic crystals with hydrogen in our tests, none with a Hubbard U, it put 14 formation energies 0.1 eV per atom below their measured enthalpies, and made volumes 5% too small, on average. Its competing phases and elements may have used any of our builds. Put on one zero, their energies agreed within 0.13 meV per atom in nine of ten, but about one magnetic run in fifty ended in another state."}, "notes": ["The hull is built from a list of measured and predicted phases of these elements, in the same method. Most of those were relaxed by a learned potential and then loosely by DFT, which in a few left the potential's cell as it was.", "The formation energy leaves out zero-point energy, which matters with so much hydrogen, and in our tests those of compounds rich in N–H bonds lay 0.06 to 0.19 eV per atom below their measured enthalpies.", "The cohesive energy is relative to free atoms, and not to free molecules.", "An organic compound can lie far above the hull and still keep, since its bonds change only over high barriers.", "The groups are judged by their atoms' distances, and leave out bonds to metals.", "A label such as C1 counts that element's sites, in the structure's order.", "The formation energy is relative to graphite, H₂ molecules, O₂ molecules and N₂ molecules.", "Our list of phases has no other structure of this formula, so none was compared.", "In a crystal of molecules, the gap in r²SCAN+rVV10 was typically 35 to 45% narrower than by G₀W₀ in our tests."], "caution": "Some of these results are doubtful; see the notes after them.", "structure": {"cell": {"a": 7.81, "b": 9.05, "c": 9.669, "alpha": 106.8, "beta": 103.98, "gamma": 89.08}, "sites": [["C", "2i", 0.0281, 0.0131, 0.0795], ["C", "2i", 0.0634, 0.9435, 0.2884], ["C", "2i", 0.116, 0.14, 0.2015], ["C", "2i", 0.1355, 0.0929, 0.3341], ["C", "2i", 0.1563, 0.3282, 0.5514], ["C", "2i", 0.194, 0.2808, 0.1933], ["C", "2i", 0.1992, 0.1769, 0.4929], ["C", "2i", 0.2107, 0.4, 0.705], ["C", "2i", 0.2367, 0.6285, 0.9076], ["C", "2i", 0.2962, 0.6298, 0.3598], ["C", "2i", 0.2927, 0.0956, 0.5883], ["C", "2i", 0.301, 0.32, 0.8007], ["C", "2i", 0.3391, 0.1667, 0.7412], ["C", "2i", 0.4037, 0.492, 0.3153], ["C", "2i", 0.4346, 0.9322, 0.7888], ["H", "2i", 0.0453, 0.8695, 0.354], ["H", "2i", 0.0602, 0.2062, 0.9293], ["H", "2i", 0.0819, 0.3912, 0.4793], ["H", "2i", 0.1672, 0.6155, 0.2808], ["H", "2i", 0.1794, 0.576, 0.976], ["H", "2i", 0.1979, 0.7468, 0.9226], ["H", "2i", 0.2759, 0.6457, 0.4711], ["H", "2i", 0.3247, -0.0219, 0.5412], ["H", "2i", 0.3365, 0.3703, 0.9203], ["H", "2i", 0.3665, 0.7334, 0.3604], ["H", "2i", 0.3808, 0.6285, 0.9404], ["H", "2i", 0.3031, 0.8738, 0.7367], ["H", "2i", 0.4242, 0.4768, 0.2047], ["H", "2i", 0.5033, 0.1046, 0.1139], ["H", "2i", 0.4833, 0.0958, 0.2911], ["H", "2i", 0.4684, 0.4978, 0.6057], ["O", "2i", 0.1597, 0.3333, 0.0861], ["O", "2i", 0.171, 0.5502, 0.7527], ["O", "2i", 0.3187, 0.3513, 0.3162], ["O", "2i", 0.4209, 0.0952, 0.843], ["N", "2i", -0.0019, 0.1015, 0.8616]], "relaxed_in": "r²SCAN+rVV10", "before_relaxation": {"source": "a measured one from the Crystallography Open Database", "space_group": "P-1", "cell": {"a": 8.357, "b": 8.926, "c": 9.686, "alpha": 104.72, "beta": 105.04, "gamma": 91.75}, "sites": [["C", "2i", 0.0273, 0.0141, 0.0791], ["C", "2i", 0.0535, 0.9479, 0.2925], ["C", "2i", 0.1135, 0.1416, 0.2005], ["C", "2i", 0.1298, 0.0961, 0.334], ["C", "2i", 0.1522, 0.3304, 0.5489], ["C", "2i", 0.1913, 0.2878, 0.1907], ["C", "2i", 0.1948, 0.182, 0.491], ["C", "2i", 0.2095, 0.4034, 0.6989], ["C", "2i", 0.234, 0.6343, 0.8966], ["C", "2i", 0.2882, 0.6352, 0.3616], ["C", "2i", 0.2942, 0.1071, 0.5898], ["C", "2i", 0.3033, 0.3291, 0.7974], ["C", "2i", 0.3439, 0.1789, 0.7385], ["C", "2i", 0.3907, 0.5063, 0.314], ["C", "2i", 0.4693, 0.955, 0.7915], ["H", "2i", 0.0422, 0.8901, 0.358], ["H", "2i", 0.0572, 0.1915, 0.9092], ["H", "2i", 0.0845, 0.3813, 0.4854], ["H", "2i", 0.1802, 0.6165, 0.2884], ["H", "2i", 0.1946, 0.5819, 0.9596], ["H", "2i", 0.1993, 0.7372, 0.9102], ["H", "2i", 0.2753, 0.6384, 0.459], ["H", "2i", 0.3258, 0.0089, 0.553], ["H", "2i", 0.3403, 0.3777, 0.8987], ["H", "2i", 0.3422, 0.7334, 0.3646], ["H", "2i", 0.3548, 0.6391, 0.9208], ["H", "2i", 0.3623, 0.8878, 0.746], ["H", "2i", 0.4008, 0.5027, 0.2151], ["H", "2i", 0.463, 0.0764, 0.1235], ["H", "2i", 0.4706, 0.0487, 0.2823], ["H", "2i", 0.4977, 0.4763, 0.613], ["O", "2i", 0.1561, 0.3404, 0.0827], ["O", "2i", 0.1648, 0.5509, 0.7435], ["O", "2i", 0.3116, 0.3559, 0.3116], ["O", "2i", 0.4346, 0.1133, 0.8447], ["N", "2i", 0.005, 0.0992, 0.8564]]}}, "values": {"formation_energy_eV_per_atom": -0.239, "energy_above_hull_meV_per_atom": 203, "cohesive_energy_eV_per_atom": 4.94, "band_gap_eV": 2.43, "gap_is_direct": false, "least_direct_gap_eV": 2.45, "density_g_per_cm3": 1.44, "volume_Å3_per_atom": 8.8, "magnetic_order": "none", "covalent_groups_of_non_metals_per_formula_unit": {"C30H32N2O8": 1}, "dimensions_of_bonding": 0, "is_polar": false, "nearest_neighbours_Å": {"H–N": 1.03, "C–H": 1.08, "C–O": 1.23, "C–N": 1.35, "C–C": 1.38}, "neighbours": {"C1": "1 N at 1.36 Å and 2 C at 1.43 and 1.44 Å", "C2": "1 H at 1.08 Å, 1 N at 1.35 Å and 1 C at 1.38 Å (N–C–C 109°)", "C3, C4 and C7": "3 C at 1.38 to 1.47 Å", "C5, C11 and C12": "1 H at 1.08 Å and 2 C at 1.39 to 1.41 Å (C–C–C 119 to 120°)", "C6": "2 O at 1.23 and 1.34 Å and 1 C at 1.45 Å", "C8 and C13": "1 O at 1.36 Å and 2 C at 1.39 to 1.40 Å", "C9 and C15": "3 H at 1.09 to 1.10 Å and 1 O at 1.43 Å", "C10": "3 H at 1.09 Å and 1 C at 1.51 Å", "C14": "2 H at 1.09 Å (109° apart), 1 O at 1.45 Å and 1 C at 1.51 Å (O–C–C 111°)", "H1, H3, H4, H5, H6, H7, H8, H9, H10, H11, H12, H13, H14, H15 and H16": "1 C at 1.08 to 1.10 Å", "H2": "1 N at 1.03 Å, facing 1 O at 1.64 Å (N–H···O 156°)", "O1": "1 C at 1.23 Å", "O2, O3 and O4": "2 C at 1.34 to 1.45 Å (116 to 117° apart)", "N": "1 H at 1.03 Å and 2 C at 1.35 and 1.36 Å (C–N–C 111°)"}, "lowest_mixture_of_other_formulas": [{"formula": "C", "share_of_atoms": 0.382}, {"formula": "H2O", "space_group": "R-3", "share_of_atoms": 0.25, "formation_energy_eV_per_atom": -1.067, "structure_is_from": "the Materials Project"}, {"formula": "NH3·H2O", "space_group": "Pbca", "share_of_atoms": 0.194, "formation_energy_eV_per_atom": -0.675}, {"formula": "CH4", "space_group": "I-43m", "share_of_atoms": 0.174, "formation_energy_eV_per_atom": -0.258, "structure_is_from": "the Materials Project"}], "energy_above_that_mixture_meV_per_atom": 203}, "measured": ["Measured at 293 K: a = 8.357 Å, b = 8.926 Å, c = 9.686 Å, α = 104.72°, β = 105.04° and γ = 91.75° (Organic letters, 2009; COD 1503724). The relaxed volume is 5.6% smaller. In the measured cell, the relaxed fractional coordinates put the farthest atom 0.49 Å from its measured place."], "notes_on_the_results": {"notes": ["DFT reaches this structure both by itself and after a learned potential has taken the relaxation's first steps. No distortion of lower symmetry was looked for, except any that an order of spins or orbitals brings, so the crystal may be unstable against one.", "Its volume ends 6% smaller and its cell's a ends 7% shorter than in the measured structure from which it began. The calculation leaves out thermal and zero-point expansion.", "The strongest bonds, judged by their lengths, form separate C₃₀H₃₂O₈N₂ groups, and the shortest contact between those is H–H at 2.23 Å. Between atoms other than H it is C–O at 3.12 Å.", "No moments survive from a start with parallel spins.", "The band gap is indirect, from the zone-boundary point k = (0, 0.5, 0) to the zone-boundary point k = (0.5, 0.5, −0.5). The least direct gap lies at the zone-boundary point k = (0, 0.5, 0). Here k is in the reciprocal axes of the conventional cell."]}, "run_times": {"relaxation_and_ground_state": ["The learned potential PET-MAD, first guess at the structure, which DFT may not use (72 atoms): 55 s on 4 vCPUs (AMD EPYC).", "r²SCAN+rVV10 single point, 2 runs (72 atoms, 18 k-points, spin-polarised): 24 to 47 s each on 16 vCPUs (Intel Xeon).", "r²SCAN+rVV10 relaxation, 5 runs (72 atoms): from 15 s (18 k-points, 2 steps) to 69 s (18 k-points, 15 steps) on 16 vCPUs (Intel Xeon), summing to 3.9 min.", "r²SCAN+rVV10 single point with band energies, 2 runs (72 atoms, 18 k-points): 55 s (bands at 53 k-points) and 67 s (bands at 77 k-points) on 16 vCPUs (Intel Xeon).", "Together these used 2.0 vCPU-hours."]}}